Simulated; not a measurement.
{"material": "amorphous Fe₅₁Co₃₄B₁₅", "nominal_atomic_percent": {"B": 15.0, "Co": 34.0, "Fe": 51.0}, "how_its_cells_were_made": "The learned potential PET-OMat-S 1.0 cooled 4 melts of about 100 atoms (starting temperature 2600 to 3000 K) at 72 to 82 K/ps, with its pressure corrected to DFT's, to 45% of their starting temperature, and then to 300 K in a few ps. VASP, in r²SCAN at one k-point, with collinear spin from a ferromagnetic start, then relaxed each glass's atoms and volume at 0 K. So fast a quench leaves more disorder than a real glass has, and the composition may really crystallise or unmix.", "cell": "Number 4 of 4. One cell's values scatter about the glass's.", "atoms_in_the_cell": {"B": 15, "Co": 35, "Fe": 52}, "structure": {"method": "A learned potential's quench, relaxed in r²SCAN by VASP.", "cubic_cell_side_angstrom": 10.266, "positions_angstrom": {"B": [[6.95, 9.66, 2.92], [8.89, 6.19, 5.38], [9.67, 2.53, 8.34], [0.67, 3.91, 4.7], [4.53, 3.66, 5.15], [5.29, 4.46, 2.17], [5.46, 7.07, 5.51], [0.81, 2.46, 1.98], [0.66, 6.44, 0.97], [1.83, 6.66, 6.17], [1.93, 3.84, 9.67], [0.98, 9.05, 8.77], [2.74, 8.62, 8.45], [7.2, 2.04, 0.48], [3.88, 5.42, 2.85]], "Co": [[3.92, 3.97, 9.1], [1.53, 9.06, 6.69], [4.06, 1.5, 9.15], [5.28, 9.1, 5.82], [6.69, 3.52, 3.87], [6.3, 2.78, 8.85], [7.63, 8.69, 9.47], [3.97, 6.94, 1.13], [7.31, 9.7, 7.42], [9.12, 7.89, 3.86], [0.16, 2.87, 6.47], [2.09, 6.36, 2.34], [7.86, 5.81, 3.62], [8.55, 3.49, 9.95], [4.07, 0.71, 1.43], [5.56, 5.03, 0.16], [1.05, 0.39, 1.77], [9.44, 8.87, 7.82], [4.18, 2.88, 7.09], [4.96, 10.11, 3.47], [1.84, 7.62, 4.38], [3.15, 9.57, 4.91], [7.29, 3.93, 1.61], [8.36, 1.11, 9.22], [0.31, 0.68, 7.96], [6.5, 7.95, 3.83], [2.49, 3.11, 5.36], [5.93, 7.33, 10.02], [7.83, 5.88, 9.89], [3.54, 7.63, 6.6], [8.34, 1.89, 4.42], [6.07, 7.29, 7.44], [5.76, 1.06, 7.24], [3.95, 9.12, 10.19], [0.72, 4.37, 1.04]], "Fe": [[8.68, 6.5, 7.67], [5.01, 9.13, 8.22], [1.86, 8.1, 0.17], [1.96, 2.42, 8.12], [2.78, 5.38, 4.78], [2.82, 9.05, 2.34], [2.08, 0.3, 9.78], [6.18, 5.09, 8.23], [6.48, 1.48, 2.55], [4.49, 1.43, 5.19], [0.89, 9.68, 4.05], [6.4, 3.23, 6.22], [0.41, 2.19, 10.1], [8.95, 10.15, 3.1], [9.05, 1.87, 1.61], [0.31, 8.17, 2.09], [5.18, 2.73, 0.76], [9.75, 7.4, 9.84], [9.07, 5.81, 1.58], [6.18, 6.35, 2.03], [0.34, 1.89, 3.97], [2.05, 5.83, 9.89], [5.98, 0.45, 9.84], [9.49, 3.82, 2.89], [0.3, 5.27, 6.3], [8.36, 4.06, 7.59], [1.93, 3.86, 3.03], [10.21, 7.65, 5.88], [2.31, 4.85, 7.51], [8.26, 1.68, 6.89], [7.7, 8.01, 5.85], [1.63, 1.01, 5.83], [6.98, 5.59, 5.92], [5.57, 8.88, 1.55], [2.65, 1.25, 3.41], [8.79, 4.06, 5.15], [1.16, 7.06, 8.06], [9.88, 9.83, 0.07], [8.05, 8.02, 1.6], [2.6, 2.38, 0.81], [4.51, 5.3, 6.55], [0.22, 5.83, 3.84], [3.97, 6.71, 8.82], [9.44, 10.16, 5.7], [3.37, 0.23, 7.27], [6.93, 0.21, 4.96], [4.25, 3.03, 3.17], [5.37, 5.38, 4.2], [7.68, 10.26, 1.06], [0.11, 4.66, 8.78], [3.4, 4.54, 1.08], [4.18, 7.49, 3.7]]}}, "density": {"method": "The volume that VASP's r²SCAN gave after the learned potential's quench.", "known_error": "Against 31 measured amorphous metals it was 3% high on average, and its root-mean-square error in a change was 9%.", "g_per_cm3": 7.87}}